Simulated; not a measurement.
{"formula": "K2CaPuO6", "space_group": "Fm-3m", "property": "spin–orbit splittings at the band edges", "method": {"name": "r²SCAN with spin–orbit coupling", "program": "dft", "known_error": "In our tests on 11 semiconductors with no atom heavier than tellurium, r²SCAN's split-off energies were typically 5% under the measured ones (in Carrier and Wei, arXiv:cond-mat/0403409), while its gaps are usually too narrow, and its spin splittings have had only one test against measurement (Sakano et al., arXiv:1205.3005)."}, "notes": ["The bands, and so the gap, were made self-consistent with spin–orbit coupling, with no atom moved.", "The crystal has an inversion, which with time reversal keeps every level twofold, so no band's spins are split.", "The remaining notes are on the crystal's structure and ground state.", "The ground state's two gaps alone don't show whether spin–orbit coupling has inverted the bands.", "Where empty 5f levels set the gap, that in r²SCAN can be far narrower than a hybrid functional's, and we haven't tested it against measurement.", "With spin–orbit coupling a gap in r²SCAN is usually too narrow, unless the bands are inverted, so it needn't be nearer the real one than the gap without."], "values": {"r²SCAN_gap_without_the_coupling_eV": 0.66, "r²SCAN_gap_with_the_coupling_eV": 0.37, "valence_top_at": "W", "conduction_bottom_at": "L", "valence_spin_splitting_meV": 0, "valence_spin_splitting_coefficient_α_eV_Å": 0, "conduction_spin_splitting_meV": 0, "conduction_spin_splitting_coefficient_α_eV_Å": 0}, "structure": {"cell": {"a": 8.531}, "sites": [["K", "8c", 0.25, 0.25, 0.25], ["Ca", "4a", 0, 0, 0], ["Pu", "4b", 0.5, 0.5, 0.5], ["O", "24e", 0.2706, 0, 0]], "relaxed_in": "r²SCAN", "starting_structure": "a calculated one from the Alexandria database"}, "ground_state": {"method": "r²SCAN", "program": "dft", "energy_above_hull_meV_per_atom": 45, "magnetic_order": "none"}, "notes_on_the_results": {"notes": ["Without the coupling, neither edge is a threefold level that lies clear of the other bands, so no split-off energy is given."]}, "run_times": {"this_property": ["r²SCAN+SOC single point with band energies (10 atoms, 5×5×5 k-mesh, with a search for the band edges over many further k-points): 14 s on 16 vCPUs (AMD EPYC)."]}}